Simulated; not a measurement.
{"formula": "K2ZrF6", "space_group": "C2/c", "property": "electronic permittivity and Born charges", "method": {"name": "HSE06 perturbation theory, with the ions held, on the structure from r²SCAN", "program": "dft", "known_error": "In our tests of HSE06 on 19 crystals without moments, the electronic permittivity was typically 2% from the measured one, and at worst 35% too low."}, "notes": ["The indices and the reflectance, at normal incidence, hold well below the gap and above the vibrations, and the polarisability is by Clausius and Mossotti's relation. A single permittivity is a mean over directions, and the single index and the reflectance follow from the mean electronic permittivity. The principal indices are listed lowest first, and the birefringence is their spread.", "Tensors have x along a and y in the plane of a and b, and a Born tensor is that of the atom at its site's listed position, with a row for each direction of the field. An element's sites are numbered in the structure's order.", "The structure's stability wasn't tested in HSE06.", "The remaining notes are on the crystal's structure and ground state.", "The gap of a halide in r²SCAN is typically 25 to 35% too narrow, by our tests."], "structure": {"cell": {"a": 6.554, "b": 11.377, "c": 6.937, "beta": 90.96}, "sites": [["K", "8f", 0.0235, 0.157, 0.0031], ["Zr", "4e", 0, 0.4529, 0.25], ["F", "8f", 0.039, 0.4004, 0.9546], ["F", "8f", 0.1909, 0.307, 0.2796], ["F", "8f", 0.209, 0.015, 0.2851]], "relaxed_in": "r²SCAN", "starting_structure": "a measured one from the Crystallography Open Database"}, "values": {"electronic_permittivity": 2.18, "refractive_index": 1.48, "principal_refractive_indices": [1.466, 1.47, 1.493], "birefringence": 0.028, "reflectance_below_the_gap": 0.037, "electronic_polarisability_Å3_per_formula_unit": 8.72, "electronic_permittivity_tensor": [[2.2, 0, -0.03], [0, 2.15, 0], [-0.03, 0, 2.19]], "born_charges_e": [{"site": "K", "mean": 1.22, "tensor": [[1.27, -0.04, -0.02], [-0.04, 1.24, 0.07], [-0.03, 0.04, 1.16]]}, {"site": "Zr", "mean": 4.46, "tensor": [[4.5, 0, -0.17], [0, 4.1, 0], [-0.16, 0, 4.78]]}, {"site": "F1", "mean": -1.17, "tensor": [[-0.67, 0.09, 0.03], [0.08, -1.06, 0.24], [0.04, 0.26, -1.79]]}, {"site": "F2", "mean": -1.13, "tensor": [[-1.17, 0.4, -0.06], [0.39, -1.36, 0.06], [-0.05, 0.06, -0.87]]}, {"site": "F3", "mean": -1.15, "tensor": [[-1.68, 0.37, 0.13], [0.33, -0.87, -0.04], [0.12, -0.02, -0.89]]}]}, "measured": ["Measured: refractive index 1.466 (monoclinic, at 589 nm).", "Measured: refractive index 1.455 (monoclinic, at 589 nm).", "Measured: refractive index 1.465 (monoclinic, at 589 nm, single value listed for a biaxial crystal)."], "ground_state": {"method": "r²SCAN", "program": "dft", "energy_above_hull_meV_per_atom": 0, "magnetic_order": "none"}, "run_times": {"this_property": ["HSE06 single point (18 atoms, 12 k-points): 12 s on 16 vCPUs (AMD EPYC).", "HSE06 DFPT permittivity and Born charges with their ground state (18 atoms, 12 k-points, further k-points of its own for the field's response): 52 s on 16 vCPUs (AMD EPYC).", "Together these used 17 vCPU-minutes."]}}